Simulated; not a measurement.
{"material": "amorphous Si₇₁B₂₄P₅ oxide", "nominal_atomic_percent": {"B": 8.26, "O": 65.58, "P": 1.72, "Si": 24.44}, "how_its_cells_were_made": "The learned potential PET-MAD-S 1.6 cooled 6 melts of about 100 atoms (starting temperature 4300 to 4500 K) at 120 K/ps, with its pressure corrected to DFT's, to 45% of their starting temperature, and then to 300 K in a few ps. VASP, in r²SCAN+rVV10 without spin, then relaxed each glass's atoms and volume at 0 K. Springs kept the hot anions from pairing. So fast a quench leaves more disorder than a real glass has, and the composition may really crystallise or unmix.", "cell": "Number 1 of 6. One cell's values scatter about the glass's.", "atoms_in_the_cell": {"B": 8, "O": 65, "P": 2, "Si": 24}, "structure": {"method": "A learned potential's quench, last relaxed in r²SCAN+rVV10 by our DFT code.", "cubic_cell_side_angstrom": 11.274, "positions_angstrom": {"B": [[5.76, 4.23, 1.96], [10.47, 4.77, 0.72], [7.79, 11.03, 8.43], [7.54, 2.28, 5.73], [6.78, 5.81, 9.4], [6.19, 0.42, 4.66], [2.54, 7.53, 2.56], [0.45, 0.95, 8.98]], "O": [[9.14, 4.82, 0.41], [5.44, 11.06, 10.75], [8.94, 3.29, 2.4], [5.81, 3.5, 3.24], [4.41, 2.96, 5.49], [11.03, 9.94, 7.31], [7.19, 3.26, 6.66], [5.22, 10.41, 1.98], [2.37, 3.47, 7.0], [10.68, 1.65, 3.45], [3.35, 7.54, 10.14], [10.96, 5.3, 1.88], [9.45, 8.69, 5.71], [9.73, 8.36, 10.65], [6.85, 1.11, 5.64], [1.34, 11.2, 2.56], [8.9, 8.47, 8.23], [6.48, 10.69, 8.31], [9.4, 11.15, 0.69], [2.2, 2.89, 0.75], [5.2, 1.03, 3.98], [3.6, 1.26, 7.48], [8.6, 2.56, 4.92], [6.76, 3.84, 1.01], [10.64, 7.9, 1.75], [0.49, 11.24, 5.07], [4.96, 3.56, 7.87], [3.31, 2.62, 3.12], [1.74, 3.16, 9.47], [7.07, 4.76, 8.56], [10.18, 10.39, 3.09], [2.28, 10.36, 6.75], [3.77, 6.87, 2.68], [8.58, 10.85, 7.3], [0.77, 8.65, 5.25], [3.04, 10.78, 0.57], [8.72, 2.26, 11.22], [1.5, 6.78, 2.93], [10.19, 6.31, 9.07], [6.01, 5.75, 2.36], [8.24, 0.84, 2.91], [0.86, 7.32, 10.97], [5.88, 8.12, 3.07], [8.33, 0.09, 9.63], [5.22, 7.54, 0.75], [7.74, 6.71, 9.78], [4.46, 4.2, 1.34], [0.61, 9.77, 0.43], [0.33, 1.78, 7.87], [10.45, 6.8, 4.09], [4.52, 1.59, 1.06], [5.5, 6.02, 9.81], [10.99, 6.72, 6.62], [5.68, 8.66, 9.73], [2.38, 5.26, 10.85], [0.02, 4.11, 11.14], [0.04, 4.38, 7.73], [6.84, 2.24, 8.96], [1.49, 6.42, 8.59], [3.91, 10.29, 8.75], [6.44, 10.36, 4.38], [10.78, 0.94, 9.97], [2.47, 8.81, 2.12], [1.6, 0.2, 9.07], [7.76, 9.67, 2.18]], "P": [[6.52, 3.36, 8.08], [5.24, 7.01, 2.2]], "Si": [[1.1, 3.2, 7.98], [2.02, 6.64, 10.11], [3.61, 2.85, 1.54], [0.07, 0.17, 3.54], [6.32, 9.7, 2.9], [11.17, 6.68, 2.66], [11.07, 8.38, 0.28], [8.31, 3.51, 0.91], [0.85, 10.05, 6.1], [4.56, 0.02, 0.79], [4.7, 2.58, 3.96], [1.59, 3.85, 10.91], [2.83, 11.21, 8.02], [9.13, 7.45, 9.45], [1.83, 10.15, 1.43], [9.12, 2.11, 3.45], [3.83, 2.78, 6.96], [9.46, 9.51, 7.13], [9.3, 0.85, 10.66], [8.9, 10.81, 2.18], [4.93, 7.42, 10.4], [10.72, 7.7, 5.38], [0.05, 5.97, 7.98], [5.38, 10.22, 9.39]]}}, "density": {"method": "The volume that VASP's r²SCAN+rVV10 gave after the learned potential's quench.", "known_error": "It was 4% from the measured density (root mean square) in 45 oxide glasses and dense films.", "g_per_cm3": 2.16}, "thermal_conductivity": {"method": "Calculated by the harmonic theory of Allen and Feldman, in r²SCAN+rVV10 without spin, by our plane-wave PAW DFT code. That relaxed the cell's atoms again at its volume, to 0.003 eV/Å, and found its force constants by perturbation theory, at 500 eV and Γ. They were interpolated to 4×4×4 wavevectors, with the long-ranged forces of the Born charges. A mode's diffusivity sums its couplings to the others by the heat flux, and we gave that sum's delta function a Gaussian's standard deviation of 1.6 meV, which is four spacings of the lower half of the modes. The modes have Bose–Einstein statistics, and the structure is frozen at every temperature. Anharmonicity, the long free paths of sound waves, any electrons' heat and a film's interfaces are left out.", "known_error": "It usually reads low, and it failed its check on films. For about 55 bulk oxide glasses at room temperature, it gave a median 0.8 of the measured value, and 0.65 to 1.1 for eight in ten. About a quarter of those were measured as diffusivities, which we multiplied by our own heat capacities. For 19 oxide and nitride films the median was 0.8 too, but that range was 0.5 to 1.6, and it predicted the changes between one laboratory's films no better than assuming none. In–Zn and In–Ga–Zn oxides read 0.45 to 0.75, and no oxide of Hf or Zr could be checked. Other temperatures are nearly unchecked, and the cold values can be much lower still, as Si₃N₄'s was at 100 K.", "at_300_k_w_per_m_k": 0.797, "along_x_y_and_z_at_300_k_w_per_m_k": [0.874, 0.715, 0.801], "by_temperature_w_per_m_k": {"100 K": 0.399, "150 K": 0.552, "200 K": 0.659, "250 K": 0.737, "300 K": 0.797, "400 K": 0.88, "500 K": 0.934, "600 K": 0.97}}, "dielectric_response": {"method": "Perturbation theory in r²SCAN+rVV10 by our DFT code, on a shifted 2×2×2 mesh, with the ions' part from the harmonic modes at Γ. One soft mode can dominate that part in a cell.", "known_error": "These weren't themselves checked against measurements. In 356 oxide cells both constants were a median 2% above those of a method in VASP, whose static constant erred by about 25% against measured oxides. That one was 1.6 to 1.8 times too high for five of nine films with much La or Zr, and only 0.4 to 0.6 of the four highest measured constants, those of Nb₂O₅, SrTa₂O₆, LaLuO₃ and a bismuth borate.", "electronic_dielectric_constant": 2.14, "static_dielectric_constant": 3.73, "mean_born_charges_e": {"B": 2.34, "O": -1.58, "P": 3.67, "Si": 3.2}}, "run_times": ["r²SCAN+rVV10 relaxation, perturbation theory with a field and Allen–Feldman sums in our DFT code (99 atoms): 405 s on 16 vCPUs (AMD EPYC)."]}